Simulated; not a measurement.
{"formula": "Y3ScAl8", "space_group": "P3m1", "property": "relaxed structure and formation energy", "method": {"name": "r²SCAN", "program": "dft", "known_error": "On alloys and other crystals with few anions or none in our tests, it missed measured formation enthalpies by 0.05 eV per atom and volumes by 1.5% on average. Its competing phases and elements may have used any of our builds. Put on one zero, their energies agreed within 0.13 meV per atom in nine of ten, but about one magnetic run in fifty ended in another state."}, "notes": ["A learned potential took the relaxation's first steps, and DFT finished it. No distortion of lower symmetry was looked for, except any that an order of spins or orbitals brings, so the crystal may be unstable against one.", "The hull is built from a list of measured and predicted phases of these elements, in the same method. Most of those were relaxed by a learned potential and then loosely by DFT, which in a few left the potential's cell as it was.", "In our tests the cohesive energies of 22 transition metals missed by 0.4 eV per atom on average, and a compound carries its elements' errors in proportion.", "The states at the Fermi level are averaged over about 0.1 eV.", "A label such as Y1 counts that element's sites, in the structure's order.", "The formation energy is relative to hcp Y (ferromagnetic in r²SCAN, unlike the real metal; the moments lower that metal by about 40 meV per Y atom), hcp Sc (ferromagnetic in r²SCAN, unlike the real metal; the moments lower that metal by about 40 meV per Sc atom) and fcc Al."], "caution": "Some of these results are doubtful; see the notes after them.", "structure": {"cell": {"a": 5.479, "c": 9.08}, "sites": [["Y", "1a", 0, 0, 0], ["Y", "1a", 0, 0, 0.3674], ["Y", "1b", "1/3", "2/3", 0.5048], ["Sc", "1b", "1/3", "2/3", 0.8678], ["Al", "1c", "2/3", "1/3", 0.4372], ["Al", "1c", "2/3", "1/3", 0.9347], ["Al", "3d", 0.4963, 0.5037, 0.1825], ["Al", "3d", 0.8368, 0.1632, 0.6894]], "relaxed_in": "r²SCAN", "before_relaxation": {"source": "a calculated one from the Alexandria database", "space_group": "P3m1", "cell": {"a": 5.506, "c": 9.062}, "sites": [["Y", "1a", 0, 0, 0], ["Y", "1a", 0, 0, 0.3667], ["Y", "1b", "1/3", "2/3", 0.5054], ["Sc", "1b", "1/3", "2/3", 0.867], ["Al", "1c", "2/3", "1/3", 0.4369], ["Al", "1c", "2/3", "1/3", 0.9344], ["Al", "3d", 0.4954, 0.5046, 0.1824], ["Al", "3d", 0.8377, 0.1623, 0.6889]]}}, "values": {"formation_energy_eV_per_atom": -0.548, "energy_above_hull_meV_per_atom": 20, "cohesive_energy_eV_per_atom": 4.31, "band_gap_eV": 0.0, "states_at_fermi_level_per_eV_per_atom": 0.57, "unenhanced_sommerfeld_coefficient_mJ_per_K2_per_mol_of_atoms": 1.34, "density_g_per_cm3": 3.71, "volume_Å3_per_atom": 19.67, "magnetic_order": "none", "dimensions_of_bonding": 3, "is_polar": true, "nearest_neighbours_Å": {"Al–Al": 2.68, "Sc–Al": 3.18, "Y–Al": 3.2}, "neighbours": {"Y1": "12 Al (6 at 3.20 and 6 at 3.22 Å), 1 Y at 3.34 Å and 3 Sc at 3.38 Å", "Y2": "12 Al (6 at 3.21, 3 at 3.23 and 3 at 3.31 Å) and 4 Y (1 at 3.34 and 3 at 3.40 Å)", "Y3": "12 Al (6 at 3.21, 3 at 3.22 and 3 at 3.31 Å), 1 Sc at 3.30 Å and 3 Y at 3.40 Å", "Sc": "12 Al (6 at 3.18, 3 at 3.22 and 3 at 3.25 Å) and 4 Y (1 at 3.30 and 3 at 3.38 Å)", "Al1": "6 Al (3 at 2.80 and 3 at 2.82 Å) and 6 Y (3 at 3.22 and 3 at 3.23 Å) [icosahedron]", "Al2": "6 Al (3 at 2.75 and 3 at 2.77 Å), 3 Y at 3.22 Å and 3 Sc at 3.22 Å [icosahedron]", "Al3": "6 Al at 2.68 to 2.82 Å, 5 Y (2 at 3.20, 2 at 3.21 and 1 at 3.31 Å) and 1 Sc at 3.25 Å [icosahedron]", "Al4": "6 Al (2 at 2.68, 1 at 2.75 and 3 at 2.80 Å), 2 Sc at 3.18 Å and 4 Y (2 at 3.21, 1 at 3.22 and 1 at 3.31 Å) [icosahedron]"}, "lowest_mixture_of_other_formulas": [{"formula": "YAl2", "space_group": "Fd-3m", "share_of_atoms": 0.75, "formation_energy_eV_per_atom": -0.581, "structure_is_from": "the Materials Project"}, {"formula": "ScAl2", "space_group": "Fd-3m", "share_of_atoms": 0.25, "formation_energy_eV_per_atom": -0.53, "structure_is_from": "the Materials Project"}], "energy_above_that_mixture_meV_per_atom": 20}, "notes_on_the_results": {"notes": ["Another structure of this formula, one from Alexandria in space group R3m, lies 13 meV per atom below the crystal. That structure has a formation energy of −0.562 eV per atom and 19.6 Å³ per atom, and is listed with 12 atoms in its primitive cell. On its own mesh of k-points, that structure's gap is zero in r²SCAN.", "No lower state came from starting with parallel or opposed spins."]}, "run_times": {"relaxation_and_ground_state": ["The learned potential PET-MAD, first guess at the structure, which DFT may not use (12 atoms): 12 s on 4 vCPUs (AMD EPYC).", "r²SCAN single point, 7 runs (12 atoms): from 11 s (196 k-points, light settings) to 23 s (196 k-points, spin-polarised, light settings) on 4 vCPUs (AMD EPYC), summing to 2.0 min.", "r²SCAN single point, 3 runs (24 atoms, spin-polarised, light settings): from 16 s (98 k-points) to 28 s (96 k-points) on 16 vCPUs (AMD EPYC), summing to 71 s.", "r²SCAN relaxation, 2 runs (12 atoms, 4 steps): 9 s (196 k-points) and 15 s (450 k-points) on 16 vCPUs (AMD EPYC).", "r²SCAN single point with band energies (12 atoms, 243 k-points, bands at 139 k-points): 11 s on 16 vCPUs (AMD EPYC).", "Together these used 37 vCPU-minutes."]}}